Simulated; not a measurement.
{"stack_from_the_bottom_up": "Ru(0001) | about 3 O atoms per nm² | RuAl(110)", "subject": "The electrical resistance and the adhesion of a join that holds foreign atoms, such as an etch, a precursor or the air leaves, as at the floor of a via in a chip's wiring.", "series": ["Ru(0001) | about 3 O atoms per nm² | another conductor (what changes is that conductor, and with it the match of the lattices)", "RuAl(110) | about 3 O atoms per nm² | another conductor (what changes is that conductor, and with it the match of the lattices)", "O between Ru(0001) and RuAl(110) (what changes is its amount)"], "method": {"structure": "Plane-wave PAW r²SCAN in our DFT code, at 0 K, with a smooth cutoff centred on 540 eV and no spin–orbit coupling. The slab has 156 atoms and 98 Å², with vacuum beyond it and a dipole correction. Its crystals share one plane lattice, at which each bulk was relaxed along the normal. Each lead's outer planes keep that bulk's spacing, and the upper ones move as one block. The rest was relaxed with 8 k-points in the plane and 0.2 eV of Gaussian smearing, without spin.", "search": "The learned potentials PET-MAD-XS and PET-MAD proposed forms, in 1,575 relaxations and short anneals. Those varied each crystal's translation and twin, the foreign atoms' places, those of a compound's unlike atoms, and the number of each lead's atoms at its face (by whole formula units), which come from or go to its bulk. 2 of 4 independent searches ended within 0.01 J/m² of PET-MAD's lowest. r²SCAN relaxed 14 forms, and the lowest that kept both leads' crystals whole is given. The faces, their orientation and the repeat were chosen, and the foreign atoms were kept at the join and from forming a gas's molecules, so their loss wasn't tried.", "resistance": "Landauer transmission at zero bias between two semi-infinite perfect crystals, from plane-wave PAW DFT in our DFT code, in r²SCAN, PBEsol and LAK (the meta-GGA of Lebeda, Aschebrock and Kümmel), all on one structure. The junction's potential comes from a slab of 311 atoms, with about 15 Å or more of each crystal, k-points that span 38 Å or more, a Gaussian smearing of 0.1 eV and no search for lower electronic states. Each crystal's potential comes from a bulk run of its own. The plane waves fade out smoothly around 540 eV in r²SCAN, 510 eV in PBEsol and 570 eV in LAK. The conductance per area, G, is averaged over the electrons' energies at 300 K, with the atoms at rest, and is summed over 58 inequivalent k-points in r²SCAN, on a fixed mesh of 14×8. With G₁ and G₂ the perfect crystals' ballistic conductances, the specific resistance is 1/G − (1/G₁ + 1/G₂)/2, a formula that takes the arriving electrons' directions to be randomised. 1 fΩ m² is 10⁻¹⁵ Ω m².", "adhesion": "The work of separation is the least that was found for a cut at the join, with the foreign atoms free to take any place on either face, so a fast crack may need more. The leads' atoms only relax after each such move, though that can rebuild a face. None comes from or goes to the bulk on parting, so the faces keep any vacancies of the join. The potentials relaxed 878 partings, and r²SCAN their best 6. Those came from two independent searches, whose works differed by 0.02 J/m² (0.5%). They tried other places for the foreign atoms only in cuts that ran among them or within about a plane of the nearest, though then from any depth, and only relaxed the other cuts. Each half keeps the stack's plane lattice, and was shaken and relaxed by r²SCAN, with no other search for reconstructions. The energies are single points with 18 k-points and 0.15 eV of smearing, extrapolated to none, each with a search for lower electronic states, which tries other magnetic orders in r²SCAN only. PBEsol and RPBE use r²SCAN's structures, scaled evenly to their own mean volume of the two leads."}, "checks_and_errors": {"resistance": "This method missed its lab check. On sharp joins of 27 pairs of elemental metals, the main method differed from the resistances measured in cold, mostly sputtered multilayers by a factor of 1.8 on average, with 16 too high, and several off by over threefold. A magnet counted by a quarter of the sum of its two spins' resistances. Without the 4 pairs that mix most in those samples the mean factor was 1.6. Where two pairs' measurements differ by over 75%, it ordered them rightly 83% of the time. Through a layer of h-BN it was many orders of magnitude under the one measurement, whose transferred sheet may not have been in clean contact. We found no usable measurement for a conducting liner, a residue or a compound's join. As a second code, SIESTA with TBtrans repeated 88 of our smaller junctions in PBEsol, on the same structures and by the same formula. Of those, 53 had a liner or residue, and 81 were drawn at random. It gave no result on 2 more. It hadn't finished 2 more. Our DFT code's whole resistance differed from SIESTA's by a median 1.9%, and by at most 17%.", "adhesion": "Works of adhesion missed our lab check, on 12 similar pairs, nearly all with Cu. Clean cells at 0 K differed from the measurements, most of which were made hot, by 99% of their size on average (10 too high).", "our_tests_of_these_stacks": "In 12 stacks, longer leads with refined k-points moved the resistance by under 4%, but by 9% through graphene. In eight, denser k-points moved the work by under 1%. The structure is far less sure. Nearly tied forms have differed twofold in resistance. In ten such joins a repeat of 1.6 to 2 times the area, with nearly the same amount, changed the resistance by a median 11% and by up to 33%. It changed the work by a median 11% and by up to 43%, except that the weakest join's doubled. Those changes include any misses of the searches. In 12 drawn at random, a search of twice the effort from another seed ended over 0.01 J/m² lower twice and higher twice, by up to 0.09 J/m² (about 4% of a typical work). ", "limits": "A join with foreign atoms is in the lowest form that was found with the conductors' faces free to rearrange, and not as a process would leave it. Leads of one conductor are aligned or twinned, so their clean join has no ordinary grain boundary and little or no resistance, whereas two conductors' has its own. The repeat is too small for wide islands. Semilocal functionals can make an oxide or a halide conduct too well."}, "layers_in_r²SCAN": {"lower Ru": {"crystal": "hcp", "surface_cells": 15, "principal_strains_in_the_plane_percent": [2.0, 0.9], "strain_along_the_normal_percent": -0.8}, "O": {"atoms": {"O": 3}, "atoms_per_nm2": 3.1, "range_of_their_heights_A": 0.21}, "upper RuAl": {"crystal": "CsCl type", "surface_cells": 8, "principal_strains_in_the_plane_percent": [-0.9, -1.9], "strain_along_the_normal_percent": 1.0, "least_angle_between_its_closest_rows_and_those_of_the_crystal_below_deg": 0}, "atoms_added_to_the_lower_and_the_upper_lead's_perfect_face": [0, -2]}, "resistance": {"by_method": {"r²SCAN": {"specific_resistance_fOhm_m2": 1.35, "conductance_per_fOhm_m2": 0.4941, "perfect_crystal's_ballistic_conductance_per_fOhm_m2": {"lower Ru": 1.66, "upper RuAl": 1.35}, "percent_of_channels_reflected": {"lower Ru": 70.3, "upper RuAl": 63.5}, "percent_that_must_reflect_for_want_of_a_channel_at_the_same_wavevector_of_this_cell": {"lower Ru": 19.0, "upper RuAl": 0.0}, "change_in_the_resistance_on_every_other_k_point_percent": 0.5}, "PBEsol": {"specific_resistance_fOhm_m2": 1.3, "conductance_per_fOhm_m2": 0.5066, "perfect_crystal's_ballistic_conductance_per_fOhm_m2": {"lower Ru": 1.66, "upper RuAl": 1.36}, "percent_of_channels_reflected": {"lower Ru": 69.4, "upper RuAl": 62.8}, "percent_that_must_reflect_for_want_of_a_channel_at_the_same_wavevector_of_this_cell": {"lower Ru": 18.0, "upper RuAl": 0.0}, "change_in_the_resistance_on_every_other_k_point_percent": 0.2}, "LAK": {"specific_resistance_fOhm_m2": 1.41, "conductance_per_fOhm_m2": 0.4795, "perfect_crystal's_ballistic_conductance_per_fOhm_m2": {"lower Ru": 1.67, "upper RuAl": 1.34}, "percent_of_channels_reflected": {"lower Ru": 71.3, "upper RuAl": 64.3}, "percent_that_must_reflect_for_want_of_a_channel_at_the_same_wavevector_of_this_cell": {"lower Ru": 20.0, "upper RuAl": 0.0}, "change_in_the_resistance_on_every_other_k_point_percent": 0.6}}, "range_across_methods_as_percent_of_their_mean": 8.1, "what_it_adds_to_a_via_of_10_by_10_nm_in_r²SCAN_ohm": 13.5}, "adhesion": {"the weakest cut": {"work_of_separation_J_m2": {"r²SCAN": 3.49, "PBEsol": 3.66, "RPBE": 2.81}, "O_atoms_on_each_half": {"lower": 3, "upper": 0}, "outer_layers_of_each_relaxed_half_ending_at_its_face": {"lower": "15 Ru / 7 Al + 7 Ru / 3 O", "upper": "8 Al + 8 Ru / 8 Al + 8 Ru"}, "work_functions_of_the_parted_faces_in_r²SCAN_eV": {"lower half": 4.79, "upper half": 4.78}}}, "other_low_forms": [{"r²SCAN_energy_over_the_given_form_J_m2": 0.058, "r²SCAN_specific_resistance_fOhm_m2": 1.42}, {"r²SCAN_energy_over_the_given_form_J_m2": 0.064, "r²SCAN_specific_resistance_fOhm_m2": 1.35}], "with_copper_for_comparison": {"Cu(111) | about 3 O atoms per nm² | Cu(111)": {"specific_resistance_fOhm_m2": {"r²SCAN": 0.345, "PBEsol": 0.337, "LAK": 0.352}, "work_of_separation_J_m2": {"r²SCAN": 2.54, "PBEsol": 2.65, "RPBE": 1.66}}}, "bonds_and_charges_in_r²SCAN": {"O": {"its_atoms": {"O": {"atoms": 3, "mean_bader_charge_e": -1.64, "mean_hirshfeld_moment_muB": 0.0}}, "their_neighbours": {"O-O": {"shortest_A": 2.51}, "O-Al": {"shortest_A": 1.75, "within_2.24_A": {"for_each_atom": 2.7, "mean_A": 1.83}}, "O-Ru": {"shortest_A": 2.05, "within_2.53_A": {"for_each_atom": 1.3, "mean_A": 2.19}}}, "the_leads'_atoms_within_its_range_of_heights": {"Ru": {"atoms": 3, "mean_bader_charge_e": -0.75, "mean_hirshfeld_moment_muB": 0.0}, "Al": {"atoms": 1, "mean_bader_charge_e": 2.15, "mean_hirshfeld_moment_muB": 0.0}}, "the_leads'_atoms_that_it_touches_beyond_that_range": {"Ru": {"atoms": 4, "mean_bader_charge_e": -0.4, "mean_hirshfeld_moment_muB": 0.0}, "Al": {"atoms": 4, "mean_bader_charge_e": 2.2, "mean_hirshfeld_moment_muB": 0.0}}}, "the leads' deeper relaxed planes": {"lower Ru": {"Ru": {"atoms": 30, "mean_bader_charge_e": 0.01, "mean_hirshfeld_moment_muB": 0.0}}, "upper RuAl": {"Ru": {"atoms": 15, "mean_bader_charge_e": -2.22, "mean_hirshfeld_moment_muB": -0.02}, "Al": {"atoms": 16, "mean_bader_charge_e": 2.1, "mean_hirshfeld_moment_muB": 0.0}}}, "net_bader_charge_e_per_nm2": {"O": -5.0}}, "notes": ["From the bottom up, the repeat's layers of atoms around the O are 15 Ru / 15 Ru / 7 Al + 7 Ru + 3 O / 8 Al + 8 Ru, with 2.1, 2.2 and 2.2 Å between their mean heights. The plane there that the fewest bonds between the leads' atoms cross has 67% as many as in the lower crystal, counting a bond as fading from 2.72 to 3.04 Å.", "On parting, 1 Al of the leads moved by over 1 Å (up to 1.1), and the work includes whatever that rebuilding gains.", "r²SCAN found moments of up to 0.3 μB in the stack, 0.4 μB in the lower half and 0.3 μB in the upper half, counting the slab's far faces. The other methods' single points lost them, so those moments may be an artefact of r²SCAN."], "structure": {"about": "The relaxed slab. Its first 30 atoms and its next 32 are perfect crystal, which the lower and the upper lead continue.", "cell_A": [[7.231, 0.0, 0.0], [2.4955, 13.5281, 0.0], [0.0, 0.0, 33.0]], "atoms_A": [["Ru", -0.001, 0.002, 8.614], ["Ru", 2.576, 0.904, 8.614], ["Ru", 5.153, 1.805, 8.614], ["Ru", 0.499, 2.707, 8.614], ["Ru", 3.075, 3.609, 8.614], ["Ru", 5.652, 4.511, 8.614], ["Ru", 0.998, 5.413, 8.614], ["Ru", 3.574, 6.315, 8.614], ["Ru", 6.151, 7.217, 8.614], ["Ru", 1.497, 8.118, 8.614], ["Ru", 4.073, 9.02, 8.614], ["Ru", 6.65, 9.922, 8.614], ["Ru", 1.996, 10.824, 8.614], ["Ru", 4.573, 11.726, 8.614], ["Ru", 7.149, 12.628, 8.614], ["Ru", 8.702, 12.324, 6.5], ["Ru", 4.048, 13.226, 6.5], ["Ru", 4.129, 0.6, 6.5], ["Ru", 6.705, 1.501, 6.5], ["Ru", 2.051, 2.403, 6.5], ["Ru", 4.628, 3.305, 6.5], ["Ru", 7.204, 4.207, 6.5], ["Ru", 2.55, 5.109, 6.5], ["Ru", 5.127, 6.011, 6.5], ["Ru", 7.704, 6.913, 6.5], ["Ru", 3.049, 7.815, 6.5], ["Ru", 5.626, 8.716, 6.5], ["Ru", 8.203, 9.618, 6.5], ["Ru", 3.548, 10.52, 6.5], ["Ru", 6.125, 11.422, 6.5], ["Ru", 7.939, 6.751, 23.651], ["Ru", 5.507, 3.369, 23.651], ["Ru", 3.076, -0.013, 23.651], ["Ru", 3.14, 10.133, 23.651], ["Ru", 5.539, 8.442, 23.651], ["Ru", 3.108, 5.06, 23.651], ["Ru", 0.676, 1.678, 23.651], ["Ru", 7.971, 11.824, 23.651], ["Al", 5.523, 5.906, 23.651], ["Al", 3.092, 2.524, 23.651], ["Al", 3.156, 12.67, 23.651], ["Al", 7.955, 9.288, 23.651], ["Al", 3.124, 7.597, 23.651], ["Al", 7.923, 4.215, 23.651], ["Al", 5.492, 0.833, 23.651], ["Al", 5.555, 10.979, 23.651], ["Ru", 6.723, 5.06, 25.783], ["Ru", 4.292, 1.678, 25.783], ["Ru", 4.356, 11.824, 25.783], ["Ru", 1.924, 8.442, 25.783], ["Ru", 4.324, 6.751, 25.783], ["Ru", 1.892, 3.369, 25.783], ["Ru", 6.691, -0.013, 25.783], ["Ru", 6.755, 10.133, 25.783], ["Al", 4.308, 4.215, 25.783], ["Al", 1.876, 0.833, 25.783], ["Al", 9.171, 10.979, 25.783], ["Al", 6.739, 7.597, 25.783], ["Al", 1.908, 5.906, 25.783], ["Al", 6.707, 2.524, 25.783], ["Al", 6.771, 12.67, 25.783], ["Al", 4.34, 9.288, 25.783], ["Ru", 8.66, 12.332, 14.93], ["Ru", 4.005, 13.245, 14.999], ["Ru", 4.087, 0.585, 14.88], ["Ru", 6.654, 1.49, 14.977], ["Ru", 2.12, 2.385, 14.927], ["Ru", 4.626, 3.269, 14.855], ["Ru", 7.245, 4.191, 14.86], ["Ru", 2.619, 5.085, 14.857], ["Ru", 5.201, 5.98, 14.848], ["Ru", 7.763, 6.948, 14.958], ["Ru", 3.067, 7.872, 14.946], ["Ru", 5.645, 8.731, 14.972], ["Ru", 8.194, 9.627, 15.029], ["Ru", 3.562, 10.553, 14.936], ["Ru", 6.094, 11.465, 14.987], ["Ru", -0.006, -0.005, 12.852], ["Ru", 2.542, 0.902, 12.864], ["Ru", 5.156, 1.786, 12.82], ["Ru", 0.494, 2.684, 12.871], ["Ru", 3.081, 3.598, 12.832], ["Ru", 5.669, 4.496, 12.827], ["Ru", 1.017, 5.423, 12.856], ["Ru", 3.589, 6.333, 12.854], ["Ru", 6.18, 7.24, 12.871], ["Ru", 1.505, 8.142, 12.851], ["Ru", 4.093, 9.039, 12.861], ["Ru", 6.644, 9.93, 12.86], ["Ru", 1.988, 10.812, 12.87], ["Ru", 4.565, 11.741, 12.843], ["Ru", 7.136, 12.597, 12.848], ["Ru", 8.698, 12.32, 10.718], ["Ru", 4.042, 13.223, 10.732], ["Ru", 4.121, 0.588, 10.721], ["Ru", 6.714, 1.493, 10.737], ["Ru", 2.045, 2.4, 10.723], ["Ru", 4.633, 3.298, 10.731], ["Ru", 7.213, 4.206, 10.731], ["Ru", 2.554, 5.114, 10.728], ["Ru", 5.134, 6.021, 10.73], ["Ru", 7.709, 6.918, 10.737], ["Ru", 3.053, 7.826, 10.734], ["Ru", 5.631, 8.716, 10.726], ["Ru", 8.199, 9.624, 10.74], ["Ru", 3.545, 10.519, 10.715], ["Ru", 6.121, 11.418, 10.72], ["Ru", 4.451, 11.773, 17.146], ["Ru", 1.606, 8.258, 17.187], ["Ru", 2.028, 10.815, 17.052], ["Ru", 4.547, 1.701, 17.103], ["Ru", 9.437, 13.5, 17.146], ["Ru", 6.696, 10.04, 17.159], ["Ru", 4.068, 9.22, 17.085], ["Al", 6.896, 2.569, 17.372], ["Al", 6.353, 7.444, 17.2], ["Al", 4.499, 4.174, 17.286], ["Al", 2.072, 0.948, 17.243], ["Al", 6.967, 12.643, 17.18], ["Al", 3.673, 6.747, 17.105], ["Al", 1.151, 5.629, 17.189], ["Ru", 3.129, 10.137, 19.303], ["Ru", 7.86, 6.741, 19.345], ["Ru", 5.508, 3.356, 19.436], ["Ru", 3.163, -0.01, 19.289], ["Ru", 8.058, 11.791, 19.284], ["Ru", 5.436, 8.436, 19.312], ["Ru", 3.062, 5.094, 19.405], ["Ru", 0.751, 1.689, 19.399], ["Al", 7.886, 9.291, 19.412], ["Al", 5.5, 5.889, 19.537], ["Al", 3.137, 2.518, 19.354], ["Al", 3.234, 12.675, 19.375], ["Al", 5.596, 10.985, 19.388], ["Al", 3.035, 7.635, 19.505], ["Al", 7.891, 4.207, 19.571], ["Al", 5.574, 0.804, 19.348], ["Ru", 1.9, 8.472, 21.536], ["Ru", 6.711, 5.056, 21.585], ["Ru", 4.316, 1.674, 21.51], ["Ru", 4.361, 11.815, 21.497], ["Ru", 6.749, 10.139, 21.514], ["Ru", 4.295, 6.759, 21.554], ["Ru", 1.924, 3.356, 21.553], ["Ru", 9.204, 13.51, 21.507], ["Al", 6.707, 7.597, 21.531], ["Al", 4.296, 4.228, 21.542], ["Al", 1.924, 0.814, 21.522], ["Al", 9.161, 10.996, 21.523], ["Al", 4.337, 9.286, 21.531], ["Al", 1.881, 5.914, 21.54], ["Al", 6.74, 2.515, 21.558], ["Al", 6.787, 12.67, 21.498], ["O", 7.492, 4.154, 16.898], ["O", 2.884, 5.07, 17.111], ["O", 5.262, 5.877, 16.982]]}, "run_times": ["r²SCAN relaxation of a bulk crystal, in our DFT code (2 atoms): 13 s on 8 vCPUs (AMD EPYC).", "r²SCAN relaxation of a bulk crystal, in our DFT code (2 atoms): 9 s on 16 vCPUs (AMD EPYC).", "r²SCAN relaxation of the bulk crystals on their common plane lattice, in our DFT code (2 atoms): 78 s on 16 vCPUs (AMD EPYC).", "search for the stack's forms with the learned potentials PET-MAD-XS and PET-MAD, 4 runs (156 atoms): 2,767 to 4,450 s each on 16 vCPUs (AMD EPYC).", "r²SCAN relaxation of the stack, in our DFT code, 14 runs (154 to 158 atoms): 324 to 1,491 s each on 32 vCPUs (AMD EPYC, AMD EPYC 9755, Intel Xeon).", "r²SCAN single point of a strained bulk crystal, in our DFT code, 2 runs (2 atoms): 41 to 62 s each on 16 vCPUs (AMD EPYC).", "r²SCAN single point, in our DFT code, 3 runs (156 atoms): 4,373 to 6,365 s each on 32 vCPUs (Intel Xeon).", "search for the weakest cut with the learned potentials PET-MAD-XS and PET-MAD, 2 runs (156 atoms): 280 to 358 s each on 16 vCPUs (AMD EPYC).", "r²SCAN relaxation of one of the parted halves, in our DFT code, 12 runs (64 to 92 atoms): 126 to 420 s each on 16 vCPUs (AMD EPYC, Intel Xeon).", "r²SCAN single point, in our DFT code, in which at least one calculation stopped for want of memory: 1,560 s on 16 vCPUs (Intel Xeon).", "r²SCAN single point, in our DFT code (92 atoms): 74 s on one H100.", "PBEsol relaxation of a bulk crystal, in our DFT code, 2 runs (2 atoms): 8 to 9 s each on 16 vCPUs (AMD EPYC).", "PBEsol single point, in our DFT code, 2 runs (92 to 156 atoms): 30 s each on one H100.", "RPBE relaxation of a bulk crystal, in our DFT code, 2 runs (2 atoms): 6 to 14 s each on 16 vCPUs (AMD EPYC).", "RPBE single point, in our DFT code, 2 runs (92 to 156 atoms): 20 to 38 s each on one H100.", "r²SCAN single point, in our DFT code (64 atoms): 2,360 s on 16 vCPUs (Intel Xeon).", "PBEsol single point, in our DFT code (64 atoms): 414 s on 16 vCPUs (Intel Xeon).", "RPBE single point, in our DFT code (64 atoms): 346 s on 16 vCPUs (Intel Xeon).", "r²SCAN transmission in our DFT code, 3 runs (311 atoms): 249 to 250 s each on one H100.", "PBEsol transmission in our DFT code (311 atoms): 233 s on one H100.", "LAK transmission in our DFT code (311 atoms): 283 s on one H100."]}